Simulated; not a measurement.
{"formula": "Rb2K5Au5O2", "space_group": "Immm", "property": "Bader charges", "method": {"name": "r²SCAN, with Bader's analysis of the density", "program": "our DFT code", "known_error": "In our tests on over 100 crystals, our DFT code's and VASP's mean charges of an element differed by 0.01 e in the median, and by about 0.3 e at most, in perchlorates, where our DFT code's match a calculation with all the electrons."}, "notes": ["Sites are numbered by element in the order of the structure's list, and are given only where an element's atoms differ by 0.05 e or more.", "A Bader charge is not an oxidation state: in a salt it's usually smaller, and in an alloy it also counts how the atoms share the space.", "Our own script averages the atoms' charges, and gives any maximum of the density on a bond between two like atoms of a non-metal or metalloid to those atoms.", "The values leave out spin–orbit coupling.", "The remaining notes are on the crystal's structure and ground state.", "In an intermetallic compound, boride, carbide or silicide of a transition metal, the gap in r²SCAN can be too wide as well as too narrow.", "With spin–orbit coupling a gap in r²SCAN is usually too narrow, so it needn't be nearer the real one than the gap without."], "structure": {"cell": {"a": 5.578, "b": 9.077, "c": 15.9}, "sites": [["Rb", "4g", 0, 0.2839, 0], ["K", "2b", 0, 0.5, 0.5], ["K", "8l", 0, 0.2195, 0.3349], ["Au", "2c", 0.5, 0.5, 0], ["Au", "4i", 0, 0, 0.1608], ["Au", "4j", 0.5, 0, 0.2963], ["O", "4h", 0, 0.2215, 0.5]], "relaxed_in": "r²SCAN", "starting_structure": "a calculated one, made by putting other elements into a structure from the Materials Project or the Crystallography Open Database and relaxing it with the learned potential PET-OMat"}, "values": {"mean_charges_e": {"Rb": 0.78, "K": 0.8, "Au": -0.61, "O": -1.24}, "charges_of_unlike_sites_e": {"Au1": 0.1, "Au2": -0.81, "Au3": -0.78}, "mean_basin_volumes_Å3": {"Rb": 26.9, "K": 21.5, "Au": 41.7, "O": 16.5}}, "ground_state": {"method": "r²SCAN", "program": "our DFT code", "energy_above_hull_meV_per_atom": 27, "magnetic_order": "none"}, "run_times": {"this_property": ["Our DFT code, r²SCAN single point with Bader charges (14 atoms, 96 k-points): 44 s on 4 vCPUs (Intel Xeon)."]}}